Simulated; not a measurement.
{"material": "amorphous SiO₂/largely crystalline HfO₂ with an oxide layer of Bi", "family": "dipole layers between amorphous silica and largely crystalline hafnia", "design": {"dopant": "Bi", "codopant": null, "share": 50}, "added_cations_1e14_per_cm2": {"Bi": 7.26}, "method": "Learned potentials made this structure. NEP89 quenched the two films, and PET-MAD relaxed them, and then, with every mass set to 25 u, melted the middle of the stack at 5000 K, held it at 3200 K for 4.5 ps, cooled it to 1400 K in 9 ps and then to 100 K, and relaxed it. r²SCAN at 500 eV (PAW, Γ point, dipole correction) then relaxed it for up to 12 steps, towards 0.12 eV/Å. Atoms tagged 0 stayed where the potentials put them, and those tagged 2 moved as one body. The undoped stacks' and crystalline oxides' values were calculated beforehand in the DFT code, with the same PAW files. A threshold shift is the vacuum step of a blank, which is the same stack with a layer of HfO₂, less this stack's.", "check_against_measurements": "This method missed its check: for six elements, differences between mean shifts were 0.32 V off, where 0.25 was allowed and predicting no change gives 0.44. That supports a large change's direction, and not its size. The other quantities are unchecked. No measured shift was compared for Bi.", "limits": "There is no silicon channel, gate metal or fixed charge, and the layer was put at the interface by hand. The potentials have no explicit long-range electrostatics. PET-MAD's energies favour large dipoles more than r²SCAN's do, so it probably exaggerates differences between layers. The slab's free faces can set its gap. The melt's height is fixed by an assumed volume for each oxide, which the added thickness mostly repeats.", "note": "This is one small glass. Its step scatters from glass to glass by 0.6 to 1.2 V, depending on the layer, so only the mean of many is a prediction. A state's shares are as the DFT code divides it among the atoms, and another division would give other shares.", "zero_of_the_shifts": "The blank only adds HfO₂ to HfO₂, which should shift nothing, yet its vacuum step lies 0.26 ± 0.05 V from that of the stack with no layer, for an unknown cause. So the zero of these shifts is unsure by about that much, and those from the blank were mostly more negative than the measured ones.", "threshold_shift_of_all_cells_V": {"mean": -0.673, "standard_error": 0.064, "cells": 128, "mean_from_the_stack_with_no_layer": -0.408}, "r2SCAN": {"vacuum_step_hafnia_less_silica_eV": -0.983, "slab_gap_eV": 3.243, "highest_filled_state_shares": {"O": 0.92, "Si": 0.01, "Hf": 0.04, "Bi": 0.03}, "lowest_empty_state_shares": {"O": 0.44, "Si": 0.01, "Hf": 0.04, "Bi": 0.5}, "threshold_shift_V": -0.12, "largest_force_left_eV_per_angstrom": 0.271, "dopants": {"Bi": {"effective_coordination_number": 3.71, "oxygen_bond_angstrom": 2.186, "share_of_its_oxygens_on_Si": 0.48, "share_of_its_oxygens_on_Hf": 0.56}}, "Si_O_Si_bridges": 40, "oxygens_on_one_Si": 16, "O_O_bonds": 0}, "structure_from_the_learned_potentials": {"cell_angstrom": [10.5, 10.5, 29.0], "elements": "O Si O Si O O Si Si O Si O Si O O O O Si O O O O Si Si O O O Si O O O O O Si O O O O Si O O O O Si O O Si Si Si O O O Si O O Si O O O O O O Si Si O O O O O Si Si Si Si O O O O O Hf O Hf O Hf O O O O Hf O O O Hf O O O Hf Hf O O O O O Hf O O O Hf O O O O O Hf Hf Hf Hf Hf Hf O O Hf O O O O Hf Hf O Hf O O Hf O Hf O O O O Hf Hf Hf O O O O O Bi O Bi Bi O Bi O O O O Bi O O O Bi Bi O O Bi", "tags": "11000111100000111010100001100110101010001001010000001100100111111111110012121112111122121221121111122122122212211212212221221212222211112212121111111111111111111111", "positions_angstrom": [[8.459, 0.131, 11.769], [6.498, 2.931, 10.925], [5.775, 4.204, 5.331], [0.482, 7.724, 5.974], [7.397, 4.171, 7.34], [2.79, 3.698, 9.745], [6.905, 0.074, 11.238], [2.461, 9.075, 14.094], [5.071, 3.679, 10.943], [7.151, 4.893, 5.894], [1.87, 5.605, 8.209], [2.647, 4.184, 8.22], [4.549, 8.046, 6.232], [10.038, 4.964, 7.205], [6.945, 2.648, 9.395], [6.245, 4.951, 13.726], [5.884, 7.047, 9.736], [0.224, 9.252, 5.429], [7.375, 7.74, 9.611], [6.677, 8.81, 7.345], [6.124, 9.464, 12.08], [1.114, 0.074, 5.882], [10.056, 5.0, 5.574], [2.691, 8.866, 8.135], [0.391, 0.531, 7.25], [2.903, 2.34, 11.858], [3.503, 3.739, 11.261], [0.072, 7.45, 7.549], [1.223, 1.496, 5.101], [10.128, 5.93, 9.671], [0.408, 4.022, 13.42], [8.544, 4.627, 5.07], [3.178, 8.695, 9.69], [0.797, 4.043, 5.094], [8.642, 4.108, 15.771], [3.434, 2.932, 5.385], [6.927, 10.253, 9.648], [5.918, 7.465, 6.863], [4.088, 4.281, 7.484], [10.306, 6.548, 5.092], [2.273, 7.796, 15.068], [8.363, 1.619, 7.435], [0.286, 5.98, 8.23], [4.591, 3.57, 15.847], [2.669, 10.062, 5.935], [6.6, 6.184, 12.696], [9.507, 0.617, 8.058], [7.537, 9.067, 8.69], [5.611, 6.534, 8.155], [2.092, 7.518, 5.922], [8.942, 9.605, 8.162], [4.738, 3.371, 6.288], [0.577, 0.809, 11.789], [9.862, 0.911, 9.628], [7.131, 2.637, 7.825], [1.788, 3.089, 7.347], [7.67, 3.675, 11.672], [5.706, 2.26, 7.058], [6.842, 6.506, 5.926], [5.978, 7.447, 13.599], [3.208, 10.125, 10.435], [9.882, 0.023, 11.034], [5.634, 9.035, 13.547], [5.939, 6.222, 11.145], [6.194, 1.466, 11.564], [4.654, 8.09, 9.875], [1.68, 8.876, 12.711], [2.083, 7.72, 10.388], [0.988, 8.015, 11.534], [9.595, 5.213, 16.575], [1.808, 2.898, 5.71], [3.081, 8.616, 6.57], [7.739, 8.058, 19.079], [2.013, 9.144, 23.926], [3.108, 6.44, 17.374], [5.513, 9.142, 23.922], [1.898, 10.417, 14.798], [1.302, 7.537, 16.979], [5.355, 7.151, 18.555], [3.764, 2.745, 23.488], [8.662, 6.317, 17.258], [6.464, 4.241, 15.564], [6.192, 5.892, 16.598], [2.052, 5.458, 20.354], [3.766, 4.214, 22.098], [7.266, 4.213, 22.107], [7.338, 9.869, 19.434], [2.022, 6.702, 23.871], [3.166, 8.058, 19.676], [0.263, 4.217, 22.11], [7.263, 2.74, 23.493], [9.077, 10.471, 20.297], [0.07, 1.241, 17.874], [9.013, 6.7, 23.878], [3.72, 9.793, 19.14], [0.11, 1.347, 19.839], [6.299, 9.884, 14.776], [8.192, 6.359, 12.502], [3.224, 1.339, 18.066], [2.017, 3.893, 23.918], [7.268, 1.488, 21.907], [3.824, 6.198, 19.644], [3.772, 6.743, 21.912], [0.256, 1.491, 21.912], [5.475, 10.202, 20.229], [5.516, 5.332, 22.395], [0.261, 9.463, 22.113], [7.266, 6.741, 21.916], [0.331, 5.988, 15.839], [3.762, 9.463, 22.106], [9.012, 3.892, 23.926], [0.247, 4.936, 19.562], [3.394, 2.414, 19.795], [3.765, 7.994, 23.499], [1.534, 0.43, 16.775], [0.263, 7.996, 23.506], [9.014, 5.333, 22.402], [2.557, 9.299, 17.442], [5.515, 1.449, 23.858], [7.264, 7.993, 23.502], [3.762, 1.488, 21.907], [8.821, 2.42, 19.445], [7.266, 9.46, 22.108], [5.515, 6.699, 23.872], [8.704, 2.432, 17.304], [0.262, 2.745, 23.496], [1.286, 3.027, 19.758], [5.514, 0.076, 22.389], [0.266, 6.744, 21.921], [9.012, 9.144, 23.93], [2.012, 0.08, 22.395], [5.511, 3.891, 23.919], [7.08, 3.402, 20.066], [1.77, 2.25, 15.788], [7.273, 3.976, 18.15], [8.802, 5.166, 20.178], [2.012, 1.453, 23.863], [9.012, 0.08, 22.396], [7.188, 6.182, 18.625], [2.017, 5.333, 22.396], [4.04, 9.253, 13.757], [9.01, 1.45, 23.869], [2.11, 0.415, 20.17], [5.776, 5.254, 20.208], [9.506, 1.226, 15.575], [4.8, 7.555, 16.567], [7.958, 0.343, 17.719], [8.697, 9.807, 15.998], [9.439, 4.96, 11.527], [3.082, 5.03, 12.076], [1.797, 5.572, 13.678], [5.409, 2.439, 19.913], [0.574, 6.556, 18.505], [5.295, 9.824, 17.641], [6.898, 2.188, 16.147], [2.031, 1.307, 10.24], [3.65, 4.145, 18.764], [10.303, 8.956, 10.899], [0.145, 9.235, 16.672], [0.551, 1.959, 14.004], [5.212, 0.861, 16.105], [0.545, 6.641, 12.29], [10.181, 4.1, 17.683], [2.814, 4.065, 16.787]]}, "structure_after_r2SCAN": {"cell_angstrom": [10.5, 10.5, 29.0], "elements": "O Si O Si O O Si Si O Si O Si O O O O Si O O O O Si Si O O O Si O O O O O Si O O O O Si O O O O Si O O Si Si Si O O O Si O O Si O O O O O O Si Si O O O O O Si Si Si Si O O O O O Hf O Hf O Hf O O O O Hf O O O Hf O O O Hf Hf O O O O O Hf O O O Hf O O O O O Hf Hf Hf Hf Hf Hf O O Hf O O O O Hf Hf O Hf O O Hf O Hf O O O O Hf Hf Hf O O O O O Bi O Bi Bi O Bi O O O O Bi O O O Bi Bi O O Bi", "tags": "11000111100000111010100001100110101010001001010000001100100111111111110012121112111122121221121111122122122212211212212221221212222211112212121111111111111111111111", "positions_angstrom": [[8.473, 0.127, 11.72], [6.525, 3.006, 10.901], [5.775, 4.204, 5.331], [0.482, 7.724, 5.974], [7.397, 4.171, 7.34], [2.775, 3.7, 9.743], [6.93, 0.136, 11.169], [2.635, 9.164, 14.06], [5.068, 3.684, 10.895], [7.151, 4.893, 5.894], [1.87, 5.605, 8.209], [2.647, 4.184, 8.22], [4.549, 8.046, 6.232], [10.038, 4.964, 7.205], [6.961, 2.641, 9.39], [6.379, 5.096, 13.776], [5.895, 7.059, 9.732], [0.224, 9.252, 5.429], [7.387, 7.753, 9.612], [6.677, 8.81, 7.345], [6.102, 9.498, 11.912], [1.114, 0.074, 5.882], [10.056, 5.0, 5.574], [2.691, 8.866, 8.135], [0.391, 0.531, 7.25], [2.926, 2.356, 11.839], [3.515, 3.77, 11.247], [0.072, 7.45, 7.549], [1.223, 1.496, 5.101], [10.111, 5.914, 9.661], [0.521, 4.183, 13.493], [8.544, 4.627, 5.07], [3.213, 8.723, 9.675], [0.797, 4.043, 5.094], [8.846, 4.354, 15.504], [3.434, 2.932, 5.385], [6.935, 10.309, 9.582], [5.918, 7.465, 6.863], [4.088, 4.281, 7.484], [10.306, 6.548, 5.092], [2.453, 7.909, 15.049], [8.363, 1.619, 7.435], [0.286, 5.98, 8.23], [4.905, 3.58, 15.799], [2.669, 10.062, 5.935], [6.682, 6.244, 12.657], [9.507, 0.617, 8.058], [7.537, 9.067, 8.69], [5.611, 6.534, 8.155], [2.092, 7.518, 5.922], [8.942, 9.605, 8.162], [4.738, 3.371, 6.288], [0.58, 0.891, 11.766], [9.877, 0.951, 9.608], [7.131, 2.637, 7.825], [1.788, 3.089, 7.347], [7.651, 3.873, 11.571], [5.706, 2.26, 7.058], [6.842, 6.506, 5.926], [6.073, 7.532, 13.522], [3.237, 10.164, 10.398], [9.904, 0.081, 11.016], [5.787, 9.113, 13.434], [5.946, 6.242, 11.138], [6.296, 1.545, 11.587], [4.688, 8.127, 9.844], [1.827, 8.95, 12.686], [2.136, 7.745, 10.392], [1.06, 8.111, 11.531], [9.752, 5.436, 16.39], [1.808, 2.898, 5.71], [3.081, 8.616, 6.57], [7.818, 8.326, 18.737], [1.998, 9.229, 23.559], [3.32, 6.529, 17.176], [5.498, 9.227, 23.555], [2.072, 10.519, 14.727], [1.538, 7.67, 17.058], [5.154, 7.836, 18.635], [3.749, 2.83, 23.121], [8.667, 6.371, 17.109], [6.697, 4.458, 15.653], [6.126, 6.077, 16.826], [2.072, 5.442, 20.016], [3.751, 4.299, 21.73], [7.25, 4.298, 21.739], [7.267, 10.121, 18.94], [2.007, 6.786, 23.503], [2.634, 7.986, 19.253], [0.248, 4.302, 21.742], [7.248, 2.825, 23.125], [9.016, 10.65, 19.924], [0.353, 1.454, 17.526], [8.998, 6.785, 23.51], [3.749, 9.618, 19.073], [0.165, 1.325, 19.486], [6.615, 9.981, 14.528], [8.262, 6.479, 12.397], [3.485, 1.234, 17.968], [2.002, 3.978, 23.551], [7.252, 1.573, 21.539], [3.761, 6.269, 19.267], [3.756, 6.827, 21.544], [0.24, 1.576, 21.544], [5.474, 10.346, 19.938], [5.501, 5.416, 22.027], [0.246, 9.548, 21.745], [7.251, 6.826, 21.548], [0.442, 6.317, 15.698], [3.747, 9.547, 21.738], [8.996, 3.976, 23.559], [0.271, 4.84, 19.295], [3.495, 2.474, 19.508], [3.75, 8.078, 23.131], [1.945, 0.572, 16.694], [0.248, 8.081, 23.138], [8.998, 5.417, 22.034], [3.066, 9.345, 17.146], [5.499, 1.533, 23.491], [7.248, 8.078, 23.135], [3.747, 1.572, 21.539], [9.07, 2.656, 19.146], [7.25, 9.545, 21.74], [5.5, 6.783, 23.504], [8.976, 2.588, 16.918], [0.247, 2.829, 23.129], [1.403, 3.003, 19.533], [5.499, 0.161, 22.022], [0.25, 6.828, 21.553], [8.996, 9.229, 23.563], [1.997, 0.165, 22.028], [5.496, 3.975, 23.551], [7.218, 3.502, 19.672], [2.212, 2.348, 15.701], [7.381, 3.92, 17.736], [8.739, 5.294, 19.814], [1.996, 1.537, 23.495], [8.996, 0.165, 22.028], [7.281, 6.468, 18.578], [2.001, 5.418, 22.029], [4.217, 9.394, 13.758], [8.994, 1.534, 23.502], [2.068, 0.304, 19.849], [5.776, 5.42, 19.797], [9.804, 1.423, 15.194], [4.945, 7.893, 16.479], [8.32, 0.563, 17.352], [9.151, 9.97, 15.747], [9.503, 5.028, 11.548], [3.104, 5.05, 12.063], [1.844, 5.782, 13.663], [5.515, 2.609, 19.61], [0.559, 6.488, 18.273], [5.857, 10.133, 17.342], [7.218, 2.35, 15.704], [2.048, 1.327, 10.196], [3.632, 4.186, 18.402], [10.393, 9.042, 10.877], [0.481, 9.419, 16.769], [0.982, 2.119, 13.853], [5.572, 1.033, 15.747], [0.534, 6.779, 12.282], [10.382, 4.201, 17.35], [3.064, 4.247, 16.382]]}, "run_times": ["melt and quench of 2 cells with the learned potential PET-MAD, 64 runs (164 atoms): 2,056 to 6,137 s each on 4 vCPUs (AMD EPYC, Intel Xeon).", "r²SCAN relaxation, 128 runs (164 atoms): 102 to 1,683 s each on 16 vCPUs (AMD EPYC, Intel Xeon).", "HSE06 single point, 4 runs (164 atoms): 392 to 1,036 s each on 16 vCPUs (AMD EPYC, Intel Xeon)."]}